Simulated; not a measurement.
{"formula": "C12H10N10Zn", "space_group": "P-1", "property": "effective masses", "method": {"name": "r²SCAN+rVV10 without spin–orbit coupling or phonons, as the bare bands' conductivity masses, averaged over each edge's carriers at 300 K", "program": "The DFT code and BoltzTraP2 26.3.1"}, "notes": ["A carrier's mass is the harmonic mean over directions.", "The distance to the next band is the least at one k-point, among the states within 0.1 eV of the edge.", "A density-of-states mass gives the effective density of states at 300 K, and can lie under the conductivity mass where a band isn't parabolic.", "Coordinates of k are in the reciprocal axes of the conventional cell.", "The remaining notes are on the crystal's structure and ground state.", "r²SCAN makes azides too stable beside N₂. So an azide can seem stable though the real one would release energy by giving off N₂.", "In a crystal of molecules, the gap in r²SCAN+rVV10 was typically 35 to 45% narrower than by G₀W₀ in our tests."], "values": {"electron_mass_mₑ": 6.8, "electron_masses_by_direction_mₑ": {"at 9° from b": 3.5, "at 2° from the normal to the ab plane": 8.0, "at 16° from the normal to the bc plane": 27}, "electron_density_of_states_mass_mₑ": 8.5, "effective_density_of_conduction_states_at_300_K_per_cm3": 6.2e+20, "conduction_bottom_at": "near k = (0.3, 0.41, −0.25)", "distance_to_the_next_conduction_band_eV": 0.0, "hole_mass_mₑ": 17, "hole_masses_by_direction_mₑ": {"at 25° from [110]": 11, "at 8° from [1−10]": 18, "at 16° from c": 38}, "hole_density_of_states_mass_mₑ": 9.8, "effective_density_of_valence_states_at_300_K_per_cm3": 7.6e+20, "valence_top_at": "zone-boundary point k = (0.5, 0, 0)", "distance_to_the_next_valence_band_eV": 0.0}, "structure": {"cell": {"a": 7.106, "b": 8.894, "c": 11.284, "alpha": 92.88, "beta": 104.25, "gamma": 100.29}, "sites": [["Zn", "2i", 0.2029, 0.3529, 0.2093], ["C", "2i", 0.1715, 0.24, 0.5243], ["C", "2i", 0.1803, 0.3262, 0.6321], ["C", "2i", 0.2366, 0.29, 0.9572], ["C", "2i", 0.2414, 0.1037, 0.5272], ["C", "2i", 0.25, 0.5345, 0.9931], ["C", "2i", 0.263, 0.275, 0.7441], ["C", "2i", 0.2683, 0.5111, 0.8766], ["C", "2i", 0.3244, 0.0558, 0.6403], ["C", "2i", 0.3259, 0.7908, 0.5592], ["C", "2i", 0.3382, 0.1412, 0.7497], ["C", "2i", 0.4362, 0.6845, 0.5995], ["C", "2i", 0.4525, 0.1149, 0.2666], ["N", "2i", 0.04, 0.7984, 0.7994], ["N", "2i", 0.1479, 0.86, 0.8944], ["N", "2i", 0.1957, 0.7854, 0.2516], ["N", "2i", 0.2139, 0.6641, 0.2783], ["N", "2i", 0.2337, 0.5418, 0.3134], ["N", "2i", 0.2297, 0.3953, 0.0421], ["N", "2i", 0.261, 0.3557, 0.8552], ["N", "2i", 0.2582, 0.9227, 0.9838], ["N", "2i", 0.3973, 0.9174, 0.6449], ["N", "2i", 0.426, 0.2553, 0.2922], ["H", "2i", 0.1054, 0.2774, 0.4365], ["H", "2i", 0.1172, 0.4287, 0.6295], ["H", "2i", 0.2225, 0.1681, 0.9655], ["H", "2i", 0.2054, 0.7892, 0.4799], ["H", "2i", 0.2323, 0.0368, 0.4422], ["H", "2i", 0.251, 0.6405, 0.0443], ["H", "2i", 0.2877, 0.5894, 0.8088], ["H", "2i", 0.3654, 0.0343, 0.1897], ["H", "2i", 0.4042, 0.1032, 0.8375], ["H", "2i", 0.428, 0.5711, 0.558]], "relaxed_in": "r²SCAN+rVV10", "starting_structure": "a measured one from the Crystallography Open Database"}, "ground_state": {"method": "r²SCAN+rVV10", "program": "dft", "energy_above_hull_meV_per_atom": 275, "magnetic_order": "none"}, "notes_on_the_results": {"notes": ["The remaining notes are on the crystal's structure and ground state.", "Its volume ends 6% smaller than in the measured structure from which it began. The calculation leaves out thermal and zero-point expansion."], "on_the_method": {"known_error": "We have no test on crystals of molecules or on bands as narrow as its electrons' and holes', whose masses depend strongly on the functional, and whose real carriers often hop as small polarons."}}, "run_times": {"this_property": ["r²SCAN+rVV10 single point with band energies, 5 runs (66 atoms, 18 k-points): from 16 s (bands at 1 k-point) to 95 s (bands at 320 k-points) on 16 vCPUs, summing to 4.0 min.", "BoltzTraP2, band interpolation and Boltzmann transport (66 atoms, 11 bands, 305 irreducible k-points): 3 s on 4 vCPUs (AMD EPYC).", "Together these used 65 vCPU-minutes."]}}